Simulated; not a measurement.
{"formula": "CaTiGeO5", "space_group": "C2/c", "property": "surface energy and band edges", "of": {"face": "(1 1 -1)", "terminations": ["O, with Ti at 0.88 Å beneath it as cut", "Ca, with O at 0.65 Å beneath it as cut"]}, "method": {"name": "r²SCAN on a slab", "program": "dft"}, "notes": ["The cut isn't flat, but goes round some atoms.", "The slab's two sides differ, so its energy and stress are their means, and any pair of numbers is in the order of the terminations.", "The slab is bare and stoichiometric. A learned potential (PET-OMat) chose its cut and starting positions, from which r²SCAN relaxed it, with its middle held.", "The remaining notes are on the crystal's structure and ground state.", "In a wide-gap oxide of Ti, V, Nb, Ta, Mo or W, the gap in r²SCAN is typically 0 to 15% below the measured edge of absorption, by our tests."], "caution": "Some of these results are doubtful; see the notes after them.", "structure": {"cell": {"a": 6.67, "b": 8.881, "c": 7.133, "beta": 113.68}, "sites": [["Ca", "4e", 0, 0.3256, 0.25], ["Ti", "4a", 0, 0, 0], ["Ge", "4e", 0, 0.6815, 0.25], ["O", "4e", 0, 0.0669, 0.25], ["O", "8f", 0.1055, 0.2088, 0.6065], ["O", "8f", 0.1902, 0.4424, 0.921]], "relaxed_in": "r²SCAN", "starting_structure": "a calculated one from the Materials Project", "slab": {"atoms": 80, "thickness_A": 24.2, "surface_cell": {"a": 5.55, "b": 7.56, "gamma": 72.4}}}, "values": {"mean_surface_energy_J_per_m2": null, "ionisation_energy_eV": null, "electron_affinity_eV": null}, "ground_state": {"method": "r²SCAN", "program": "dft", "energy_above_hull_meV_per_atom": 0, "magnetic_order": "none"}, "notes_on_the_results": {"notes": ["More than 3.5 Å below the face, neighbouring atoms move 0.5 Å against each other as the slab relaxes, so it may no longer be a piece of this crystal. So its figures are unreliable, and none is given as a value.", "The cut breaks 12.5 Ca–O (2.30 to 2.57 Å) and 7.5 Ti–O (1.88 to 2.02 Å) bonds per nm², besides 5.0 Ca–O (3.25 Å) contacts, for the two new faces together."], "on_the_method": {"known_error": "None applies, since it gives no value."}}, "run_times": {"this_property": ["The learned potential PET-OMat, first guess at the structure, which DFT may not use (16 atoms): 13 s on 4 vCPUs (AMD EPYC).", "The learned potential PET-OMat, screening and relaxations of candidate slabs, 3 runs (at most 128 atoms): from 3.0 min (1 face) to 17 min (14 faces) on 16 vCPUs (AMD EPYC), summing to 24 min.", "r²SCAN relaxation in a fixed cell, 6 runs (cell with vacuum): from 22 s (48 atoms, 9 k-points, 6 steps) to 93 s (80 atoms, 9 k-points, 9 steps) on 16 vCPUs (AMD EPYC), summing to 4.7 min.", "r²SCAN single point, 9 runs (cell with vacuum): from 8 s (48 atoms, 6 k-points) to 62 s (80 atoms, 12 k-points) on 16 vCPUs (AMD EPYC), summing to 4.0 min.", "r²SCAN single point, 3 runs (16 atoms): from 12 s to 14 s (both of those: 60 k-points) on 4 vCPUs (AMD EPYC), summing to 39 s.", "r²SCAN single point with band energies, 3 runs (cell with vacuum): from 80 s (96 atoms, 9 k-points, bands at 16 k-points) to 2.3 min (80 atoms, 12 k-points, bands at 29 k-points) on 16 vCPUs (AMD EPYC), summing to 5.0 min.", "r²SCAN single point with band energies, 2 runs (16 atoms, bands at 1 k-point): 8 s (30 k-points) and 8 s (45 k-points) on 4 vCPUs (AMD EPYC).", "HSE06 single point with band energies (16 atoms, 30 k-points, bands at 2 k-points): 22 s on 16 vCPUs (AMD EPYC).", "HSE06 single point, 2 runs (cell with vacuum): 16 min (48 atoms, 6 k-points) and 85 min (64 atoms, 4 k-points) on 16 vCPUs (AMD EPYC).", "Together these used 37 vCPU-hours.", "These runs were for 3 cuts of its faces together."]}}